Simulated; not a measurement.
{"material": "amorphous La₀.₈Al₀.₂O₁.₅ on InGaAs₂", "family": "amorphous insulators on silicon, germanium and other cubic channels", "design": {"channel": "InGaAs2", "host": "La", "guest": "Al", "share": 0.2, "nitrogen": 0}, "what": "one periodic stack of amorphous La₀.₈Al₀.₂O₁.₅ and InGaAs₂(001), with two interfaces", "formula": "Al11Ga24In24La43As40O93", "method": "A stack is periodic, with two abrupt interfaces on InGaAs₂(001), and has no native oxide, interlayer, hydrogen or fixed charge. Both of the channel's faces end in Ga and In. The insulator has just enough extra anions to take the electrons of the faces' cut bonds. The channel is an unstrained, ordered cell of eight atoms, and not a random alloy. The insulator was melted and quenched between the faces by the learned potential PET-MAD, with every mass set to 25 u, under restraints that keep the channel whole, its back bonds free of anions, the anions apart and the film unpolarised. Then r²SCAN relaxed it for up to about eight steps at one k-point, with the channel's inner planes held, and lined up the two sides by the potentials at their atoms. The insulator's edges are medians over 6 cells of the glass alone, which PET-MAD quenched and r²SCAN relaxed. They are from PBE0 with 1/ε∞ of exact exchange, in one snapshot of PET-MAD's zero-point and 300 K vibrations. The channel's edges are HSE06's at r²SCAN's lattice, with the valence edge raised as spin–orbit coupling raises r²SCAN's. The code is our DFT code, but for the channel's lattice and spin–orbit shift and the glass's ε∞, which are VASP's.", "check_against_measurements": {"summary": "This method failed its check, against internal photoemission from one group on 12 channels and photoemission from seven groups on silicon. Between channels, a change in the insulator's conduction edge over the channel's valence edge was 0.68 eV off (root mean square), where 0.5 was allowed and predicting no change gives 0.70. A change of insulator was 0.69 eV off for electrons, against 0.64, and 0.87 for holes, against 0.92. Without silica, both were about twice as far off as predicting no change. Against internal photoemission, the conduction edges of insulators other than silica lay 0.5 eV too low on silicon, on average, and 0.5 eV too high on germanium. Barriers for holes were 0.7 eV too high on average, and Al₂O₃'s and HfO₂'s on silicon 0.9 to 2.3 eV too high. Nine of the alloy channels weren't compared, SiGe among them. The channel's gap, which the barrier for electrons subtracts, is unchecked, as are the density, the permittivity and the bonds.", "properties": {}}, "caveats": ["The potential feels no long-range field, and it sets where the ions near the interface end up, and so the interface's dipole. Melting eight pairs again in r²SCAN moved their mean barriers by up to 0.7 eV, and the standard errors leave that out.", "A stack has a gap if r²SCAN gives it over 0.3 eV at its one k-point. The others are averaged in, and the mean is unsound if they are the majority.", "By our own rule, a cell is partly crystallised if its cations' strongest Bragg peak is over half a perfect crystal's. Glassy ones have 0.15 to 0.4 of it, and some lie between.", "The hybrid's gaps of these glasses can miss those of real films by about 2 eV either way. Silica's is 9.9 eV against a measured 8.9 (Afanas'ev and Stesmans, 2000)."], "this_stack": {"electron_barrier_ev": 2.869, "hole_barrier_ev": 2.098, "r2scan_gap_at_one_k_point_ev": 1.487}, "mean_of_all_stacks": {"electron_barrier_ev": 2.986, "hole_barrier_ev": 1.981, "percent_with_a_gap": 100.0}, "partly_crystallised": false, "strongest_bragg_peak_of_the_cations": 0.209, "mean_atom_of_the_channel_faces": {"bonds_to_insulator_anions": 2.125, "bonds_to_insulator_cations": 0.062, "bonds_along_the_face": 0.0, "share_with_under_four_bonds": 0.0}, "largest_force_left_ev_angstrom": 0.089, "quench_ps": 13.8, "structure_from_learned_potential": {"lattice_angstrom": [[11.782, 0.0, 0.0], [0.0, 11.782, 0.0], [0.0, 0.0, 34.002]], "sites_fractional": [["Ga", 0.0176, 0.0393, 0.438], ["In", 0.2437, 0.2232, 0.4391], ["Ga", 0.0136, 0.5182, 0.4316], ["In", 0.2372, 0.7167, 0.4402], ["Ga", 0.5187, 0.0217, 0.4334], ["In", 0.7418, 0.2481, 0.4364], ["Ga", 0.5754, 0.4891, 0.4474], ["In", 0.7301, 0.75, 0.4184], ["As", 0.1256, 0.3761, 0.3945], ["As", 0.3829, 0.1238, 0.3909], ["As", 0.1172, 0.8775, 0.3988], ["As", 0.3973, 0.6233, 0.3956], ["As", 0.619, 0.3742, 0.39], ["As", 0.8878, 0.1333, 0.3916], ["As", 0.5971, 0.8841, 0.3842], ["As", 0.8935, 0.634, 0.3867], ["Ga", 0.0043, 0.2552, 0.3476], ["In", 0.2473, 0.9948, 0.348], ["Ga", 0.0085, 0.7601, 0.3459], ["In", 0.2583, 0.5072, 0.3489], ["Ga", 0.4966, 0.2503, 0.3466], ["In", 0.7543, 0.0044, 0.3467], ["Ga", 0.4859, 0.7444, 0.3454], ["In", 0.7522, 0.5019, 0.346], ["As", 0.1151, 0.125, 0.3032], ["As", 0.385, 0.375, 0.3032], ["As", 0.1151, 0.625, 0.3032], ["As", 0.385, 0.875, 0.3032], ["As", 0.6151, 0.125, 0.3032], ["As", 0.885, 0.375, 0.3032], ["As", 0.6151, 0.625, 0.3032], ["As", 0.885, 0.875, 0.3032], ["Ga", 0.0, 0.0, 0.2599], ["In", 0.25, 0.25, 0.2599], ["Ga", 0.0, 0.5, 0.2599], ["In", 0.25, 0.75, 0.2599], ["Ga", 0.5, 0.0, 0.2599], ["In", 0.75, 0.25, 0.2599], ["Ga", 0.5, 0.5, 0.2599], ["In", 0.75, 0.75, 0.2599], ["As", 0.1151, 0.375, 0.2166], ["As", 0.385, 0.125, 0.2166], ["As", 0.1151, 0.875, 0.2166], ["As", 0.385, 0.625, 0.2166], ["As", 0.6151, 0.375, 0.2166], ["As", 0.885, 0.125, 0.2166], ["As", 0.6151, 0.875, 0.2166], ["As", 0.885, 0.625, 0.2166], ["Ga", 0.0, 0.25, 0.1732], ["In", 0.25, 0.0, 0.1732], ["Ga", 0.0, 0.75, 0.1732], ["In", 0.25, 0.5, 0.1732], ["Ga", 0.5, 0.25, 0.1732], ["In", 0.75, 0.0, 0.1732], ["Ga", 0.5, 0.75, 0.1732], ["In", 0.75, 0.5, 0.1732], ["As", 0.1151, 0.125, 0.1299], ["As", 0.385, 0.375, 0.1299], ["As", 0.1151, 0.625, 0.1299], ["As", 0.385, 0.875, 0.1299], ["As", 0.6151, 0.125, 0.1299], ["As", 0.885, 0.375, 0.1299], ["As", 0.6151, 0.625, 0.1299], ["As", 0.885, 0.875, 0.1299], ["Ga", 0.0047, 0.9983, 0.0851], ["In", 0.2522, 0.2476, 0.0869], ["Ga", 0.0011, 0.4989, 0.0867], ["In", 0.252, 0.7485, 0.085], ["Ga", 0.5063, 0.9941, 0.0873], ["In", 0.7537, 0.2466, 0.0864], ["Ga", 0.4991, 0.4989, 0.0885], ["In", 0.7544, 0.7469, 0.0846], ["As", 0.1289, 0.3855, 0.0442], ["As", 0.3815, 0.1087, 0.0454], ["As", 0.124, 0.8768, 0.0391], ["As", 0.3853, 0.615, 0.042], ["As", 0.6103, 0.3717, 0.0465], ["As", 0.8919, 0.129, 0.0398], ["As", 0.6214, 0.8785, 0.04], ["As", 0.8863, 0.6134, 0.0401], ["Ga", 0.0301, 0.2508, 0.0031], ["In", 0.2414, 0.0198, 0.9929], ["Ga", 0.0009, 0.7497, 0.0006], ["In", 0.2819, 0.4724, 0.9944], ["Ga", 0.4856, 0.2461, 0.0077], ["In", 0.7844, 0.9804, 0.9964], ["Ga", 0.5058, 0.7328, 0.0008], ["In", 0.7163, 0.5136, 0.0018], ["O", 0.2688, 0.6898, 0.8073], ["Al", 0.4499, 0.2594, 0.6088], ["La", 0.7252, 0.0517, 0.8607], ["O", 0.9153, 0.1694, 0.8735], ["La", 0.344, 0.421, 0.5169], ["La", 0.5233, 0.9814, 0.9514], ["La", 0.741, 0.0505, 0.6084], ["O", 0.152, 0.1906, 0.6414], ["O", 0.9571, 0.4369, 0.7332], ["O", 0.8648, 0.3725, 0.5561], ["O", 0.8845, 0.8428, 0.9825], ["O", 0.4259, 0.7066, 0.8859], ["La", 0.4181, 0.0841, 0.5313], ["O", 0.9149, 0.4677, 0.4707], ["O", 0.7276, 0.8011, 0.7571], ["O", 0.1027, 0.1457, 0.4649], ["Al", 0.5203, 0.8113, 0.6058], ["La", 0.0269, 0.6255, 0.6634], ["La", 0.4493, 0.6001, 0.7829], ["O", 0.8346, 0.6372, 0.5177], ["O", 0.6549, 0.0719, 0.796], ["La", 0.196, 0.2639, 0.9248], ["La", 0.8331, 0.7437, 0.8144], ["La", 0.5025, 0.0478, 0.6729], ["O", 0.0624, 0.7027, 0.9533], ["O", 0.725, 0.2953, 0.7745], ["Al", 0.618, 0.3169, 0.6736], ["La", 0.8008, 0.145, 0.7346], ["La", 0.9143, 0.8376, 0.9148], ["La", 0.755, 0.482, 0.7288], ["O", 0.1627, 0.6363, 0.8752], ["O", 0.7116, 0.4305, 0.9472], ["O", 0.6271, 0.4635, 0.6643], ["O", 0.1368, 0.6097, 0.6009], ["O", 0.6252, 0.121, 0.4523], ["O", 0.9227, 0.1096, 0.6241], ["La", 0.0575, 0.2988, 0.699], ["O", 0.8644, 0.6543, 0.8953], ["O", 0.6321, 0.7179, 0.6213], ["O", 0.1478, 0.9749, 0.6125], ["O", 0.3502, 0.5443, 0.5714], ["O", 0.1262, 0.1103, 0.7912], ["La", 0.339, 0.5202, 0.8739], ["La", 0.1994, 0.3012, 0.8112], ["O", 0.0891, 0.9074, 0.9045], ["O", 0.3841, 0.6067, 0.7192], ["O", 0.6566, 0.4683, 0.5803], ["O", 0.5742, 0.9438, 0.6178], ["O", 0.0005, 0.3495, 0.6286], ["La", 0.3456, 0.4186, 0.7037], ["O", 0.0925, 0.6259, 0.461], ["O", 0.6864, 0.4162, 0.4819], ["O", 0.0465, 0.7767, 0.538], ["La", 0.2621, 0.0769, 0.7469], ["La", 0.0113, 0.9634, 0.6633], ["Al", 0.9679, 0.3033, 0.8576], ["O", 0.9817, 0.1129, 0.7108], ["La", 0.6728, 0.309, 0.5389], ["La", 0.7947, 0.754, 0.5808], ["O", 0.8314, 0.6233, 0.6875], ["O", 0.6074, 0.497, 0.7777], ["O", 0.6172, 0.6465, 0.9758], ["La", 0.7463, 0.017, 0.4991], ["O", 0.1423, 0.4214, 0.5362], ["La", 0.5649, 0.9188, 0.7642], ["Al", 0.9727, 0.4622, 0.7846], ["La", 0.0251, 0.5313, 0.9128], ["O", 0.988, 0.3256, 0.9568], ["La", 0.3203, 0.7879, 0.693], ["O", 0.113, 0.7861, 0.6805], ["O", 0.2758, 0.9589, 0.5417], ["O", 0.5143, 0.8547, 0.7002], ["O", 0.4662, 0.8094, 0.8131], ["Al", 0.0263, 0.2085, 0.611], ["O", 0.3535, 0.4482, 0.8098], ["O", 0.6388, 0.1123, 0.5494], ["O", 0.5837, 0.2286, 0.6323], ["O", 0.2282, 0.2892, 0.7365], ["O", 0.8658, 0.9219, 0.8511], ["O", 0.2952, 0.0112, 0.677], ["O", 0.4686, 0.0785, 0.7396], ["La", 0.2744, 0.7419, 0.5664], ["O", 0.7438, 0.0047, 0.9362], ["O", 0.8129, 0.9357, 0.5585], ["O", 0.4606, 0.2969, 0.5589], ["O", 0.6645, 0.2389, 0.8793], ["O", 0.6784, 0.6132, 0.4547], ["O", 0.1848, 0.1453, 0.8699], ["O", 0.8484, 0.8636, 0.6397], ["La", 0.2428, 0.801, 0.9137], ["O", 0.1733, 0.4679, 0.6734], ["La", 0.9505, 0.7799, 0.4787], ["O", 0.5615, 0.4838, 0.8755], ["O", 0.6589, 0.7544, 0.8588], ["O", 0.8447, 0.5367, 0.7962], ["La", 0.5143, 0.5468, 0.6128], ["O", 0.0983, 0.364, 0.8748], ["O", 0.3346, 0.2328, 0.4911], ["O", 0.0943, 0.5263, 0.802], ["O", 0.9758, 0.3252, 0.8068], ["O", 0.4676, 0.5309, 0.4822], ["O", 0.9032, 0.6032, 0.604], ["O", 0.3888, 0.3751, 0.6352], ["Al", 0.7836, 0.5339, 0.4842], ["La", 0.53, 0.3294, 0.9204], ["La", 0.5009, 0.7455, 0.4899], ["La", 0.9916, 0.2895, 0.5099], ["O", 0.4208, 0.8187, 0.967], ["La", 0.0142, 0.571, 0.5464], ["O", 0.3097, 0.7262, 0.4966], ["O", 0.9594, 0.9746, 0.4839], ["O", 0.0273, 0.7659, 0.8187], ["O", 0.5271, 0.9473, 0.8819], ["O", 0.2292, 0.4799, 0.9363], ["La", 0.7182, 0.4079, 0.8299], ["O", 0.7612, 0.835, 0.4709], ["O", 0.3281, 0.0268, 0.9378], ["O", 0.3132, 0.8846, 0.7588], ["Al", 0.2455, 0.0745, 0.6325], ["O", 0.762, 0.2952, 0.6882], ["O", 0.3644, 0.3001, 0.8874], ["O", 0.3902, 0.7609, 0.6256], ["O", 0.8145, 0.211, 0.4919], ["La", 0.2044, 0.4256, 0.6072], ["La", 0.8173, 0.262, 0.9301], ["O", 0.5142, 0.2932, 0.7096], ["O", 0.4895, 0.9492, 0.4807], ["La", 0.7151, 0.7949, 0.686], ["La", 0.8139, 0.4365, 0.6206], ["La", 0.0634, 0.0022, 0.8427], ["O", 0.1373, 0.1558, 0.9809], ["O", 0.6986, 0.0214, 0.6957], ["La", 0.6708, 0.6158, 0.9088], ["O", 0.4975, 0.7765, 0.5553], ["O", 0.3711, 0.1308, 0.6101], ["O", 0.0599, 0.1823, 0.5616], ["La", 0.3628, 0.084, 0.8645], ["O", 0.5651, 0.176, 0.9667], ["O", 0.361, 0.1729, 0.8047], ["O", 0.8691, 0.3961, 0.8808], ["Al", 0.1291, 0.6574, 0.823], ["La", 0.5295, 0.2339, 0.7749], ["Al", 0.3149, 0.8297, 0.8066], ["O", 0.3895, 0.3369, 0.9774], ["La", 0.0883, 0.9865, 0.5461], ["Al", 0.5183, 0.8048, 0.8623], ["O", 0.2675, 0.9111, 0.8468]]}, "structure_after_r2scan": {"lattice_angstrom": [[11.782, 0.0, 0.0], [0.0, 11.782, 0.0], [0.0, 0.0, 34.002]], "sites_fractional": [["Ga", 0.0171, 0.0324, 0.4376], ["In", 0.2451, 0.2153, 0.4392], ["Ga", 0.0105, 0.5142, 0.4301], ["In", 0.2376, 0.7097, 0.4404], ["Ga", 0.5212, 0.0142, 0.4327], ["In", 0.7418, 0.2451, 0.4372], ["Ga", 0.5728, 0.4816, 0.4465], ["In", 0.7291, 0.7432, 0.4186], ["As", 0.1265, 0.3714, 0.3949], ["As", 0.3852, 0.121, 0.3905], ["As", 0.1192, 0.8738, 0.3982], ["As", 0.3963, 0.6217, 0.3941], ["As", 0.6193, 0.3682, 0.3893], ["As", 0.8892, 0.1332, 0.3916], ["As", 0.5996, 0.8784, 0.3831], ["As", 0.8922, 0.6312, 0.3854], ["Ga", 0.0049, 0.2541, 0.348], ["In", 0.2473, 0.9942, 0.3483], ["Ga", 0.0088, 0.7599, 0.3464], ["In", 0.256, 0.5047, 0.3494], ["Ga", 0.4961, 0.2486, 0.3465], ["In", 0.7551, 0.0045, 0.3475], ["Ga", 0.4855, 0.743, 0.345], ["In", 0.7502, 0.4993, 0.3462], ["As", 0.1151, 0.125, 0.3032], ["As", 0.385, 0.375, 0.3032], ["As", 0.1151, 0.625, 0.3032], ["As", 0.385, 0.875, 0.3032], ["As", 0.6151, 0.125, 0.3032], ["As", 0.885, 0.375, 0.3032], ["As", 0.6151, 0.625, 0.3032], ["As", 0.885, 0.875, 0.3032], ["Ga", 0.0, 0.0, 0.2599], ["In", 0.25, 0.25, 0.2599], ["Ga", 0.0, 0.5, 0.2599], ["In", 0.25, 0.75, 0.2599], ["Ga", 0.5, 0.0, 0.2599], ["In", 0.75, 0.25, 0.2599], ["Ga", 0.5, 0.5, 0.2599], ["In", 0.75, 0.75, 0.2599], ["As", 0.1151, 0.375, 0.2166], ["As", 0.385, 0.125, 0.2166], ["As", 0.1151, 0.875, 0.2166], ["As", 0.385, 0.625, 0.2166], ["As", 0.6151, 0.375, 0.2166], ["As", 0.885, 0.125, 0.2166], ["As", 0.6151, 0.875, 0.2166], ["As", 0.885, 0.625, 0.2166], ["Ga", 0.0, 0.25, 0.1732], ["In", 0.25, 0.0, 0.1732], ["Ga", 0.0, 0.75, 0.1732], ["In", 0.25, 0.5, 0.1732], ["Ga", 0.5, 0.25, 0.1732], ["In", 0.75, 0.0, 0.1732], ["Ga", 0.5, 0.75, 0.1732], ["In", 0.75, 0.5, 0.1732], ["As", 0.1151, 0.125, 0.1299], ["As", 0.385, 0.375, 0.1299], ["As", 0.1151, 0.625, 0.1299], ["As", 0.385, 0.875, 0.1299], ["As", 0.6151, 0.125, 0.1299], ["As", 0.885, 0.375, 0.1299], ["As", 0.6151, 0.625, 0.1299], ["As", 0.885, 0.875, 0.1299], ["Ga", 0.0035, 0.9987, 0.0847], ["In", 0.2497, 0.25, 0.0868], ["Ga", 0.9995, 0.4994, 0.0864], ["In", 0.2503, 0.7502, 0.0848], ["Ga", 0.5046, 0.9953, 0.0872], ["In", 0.7525, 0.2478, 0.0864], ["Ga", 0.4972, 0.5004, 0.0883], ["In", 0.7539, 0.7469, 0.0845], ["As", 0.1244, 0.3851, 0.0437], ["As", 0.3792, 0.1106, 0.0462], ["As", 0.1225, 0.878, 0.039], ["As", 0.381, 0.6142, 0.0422], ["As", 0.6075, 0.3724, 0.0472], ["As", 0.8875, 0.1273, 0.0404], ["As", 0.6173, 0.8771, 0.0411], ["As", 0.8813, 0.6108, 0.0401], ["Ga", 0.0225, 0.2495, 0.0032], ["In", 0.2403, 0.0229, 0.993], ["Ga", 0.9967, 0.7485, 0.0017], ["In", 0.2781, 0.4705, 0.9939], ["Ga", 0.4849, 0.2466, 0.0079], ["In", 0.7779, 0.9785, 0.9973], ["Ga", 0.4991, 0.7364, 0.0017], ["In", 0.707, 0.5147, 0.001], ["O", 0.2609, 0.6776, 0.8102], ["Al", 0.4449, 0.2512, 0.6092], ["La", 0.716, 0.0458, 0.8605], ["O", 0.9005, 0.1656, 0.8745], ["La", 0.3404, 0.4126, 0.517], ["La", 0.518, 0.9829, 0.9512], ["La", 0.733, 0.0365, 0.6085], ["O", 0.1437, 0.1867, 0.6404], ["O", 0.9497, 0.4297, 0.7339], ["O", 0.8638, 0.3748, 0.5542], ["O", 0.8806, 0.8426, 0.9849], ["O", 0.4139, 0.702, 0.8871], ["La", 0.4217, 0.0764, 0.5321], ["O", 0.9111, 0.4605, 0.4681], ["O", 0.7207, 0.7928, 0.7577], ["O", 0.1031, 0.1393, 0.4635], ["Al", 0.5132, 0.8016, 0.6069], ["La", 0.0187, 0.6128, 0.6656], ["La", 0.4391, 0.5943, 0.7807], ["O", 0.8296, 0.6285, 0.5171], ["O", 0.647, 0.0633, 0.7959], ["La", 0.1881, 0.26, 0.9247], ["La", 0.8241, 0.736, 0.8142], ["La", 0.493, 0.0408, 0.6736], ["O", 0.0571, 0.6973, 0.9549], ["O", 0.7134, 0.2904, 0.7752], ["Al", 0.6108, 0.3062, 0.6741], ["La", 0.7905, 0.1362, 0.735], ["La", 0.9035, 0.8323, 0.9164], ["La", 0.7459, 0.4727, 0.7298], ["O", 0.1458, 0.63, 0.8759], ["O", 0.6975, 0.4286, 0.9472], ["O", 0.6185, 0.4527, 0.6648], ["O", 0.1287, 0.5964, 0.6018], ["O", 0.629, 0.1132, 0.4496], ["O", 0.9127, 0.1024, 0.6231], ["La", 0.0452, 0.2885, 0.699], ["O", 0.8534, 0.6484, 0.8978], ["O", 0.6205, 0.7079, 0.6255], ["O", 0.1403, 0.9708, 0.612], ["O", 0.3429, 0.5341, 0.571], ["O", 0.1141, 0.1011, 0.7918], ["La", 0.327, 0.514, 0.8709], ["La", 0.1895, 0.2895, 0.8116], ["O", 0.0797, 0.9, 0.9057], ["O", 0.3719, 0.5977, 0.7173], ["O", 0.6506, 0.466, 0.5806], ["O", 0.5614, 0.9364, 0.6178], ["O", 0.9883, 0.3416, 0.628], ["La", 0.3345, 0.4058, 0.705], ["O", 0.091, 0.6216, 0.4584], ["O", 0.6841, 0.4067, 0.4804], ["O", 0.0553, 0.7684, 0.5377], ["La", 0.2498, 0.0645, 0.7473], ["La", 0.0017, 0.9531, 0.6626], ["Al", 0.9557, 0.2983, 0.8584], ["O", 0.9729, 0.0994, 0.7105], ["La", 0.6729, 0.3042, 0.5397], ["La", 0.7743, 0.7409, 0.5805], ["O", 0.8223, 0.6111, 0.6871], ["O", 0.6019, 0.4996, 0.7777], ["O", 0.6096, 0.6499, 0.9762], ["La", 0.7442, 0.0093, 0.4989], ["O", 0.1369, 0.4138, 0.535], ["La", 0.5567, 0.9087, 0.7644], ["Al", 0.9642, 0.4544, 0.7853], ["La", 0.0119, 0.5234, 0.9144], ["O", 0.9755, 0.323, 0.9576], ["La", 0.3101, 0.7802, 0.6922], ["O", 0.1021, 0.7766, 0.6804], ["O", 0.2788, 0.9523, 0.5414], ["O", 0.5051, 0.8444, 0.7006], ["O", 0.4545, 0.8027, 0.8136], ["Al", 0.0164, 0.2009, 0.6105], ["O", 0.3486, 0.4362, 0.8061], ["O", 0.6368, 0.1074, 0.5485], ["O", 0.5785, 0.2194, 0.6324], ["O", 0.216, 0.2757, 0.7365], ["O", 0.8564, 0.9143, 0.8523], ["O", 0.2839, 0.0041, 0.6772], ["O", 0.4568, 0.0669, 0.7405], ["La", 0.2612, 0.7263, 0.5666], ["O", 0.7359, 0.9985, 0.9372], ["O", 0.8008, 0.9193, 0.557], ["O", 0.4576, 0.2895, 0.5594], ["O", 0.6498, 0.2326, 0.879], ["O", 0.6765, 0.6044, 0.4535], ["O", 0.172, 0.1396, 0.8705], ["O", 0.8344, 0.8586, 0.6393], ["La", 0.2281, 0.7861, 0.915], ["O", 0.1641, 0.4539, 0.6738], ["La", 0.9509, 0.7716, 0.481], ["O", 0.5471, 0.4796, 0.8755], ["O", 0.6471, 0.7485, 0.859], ["O", 0.8373, 0.5295, 0.7972], ["La", 0.5042, 0.5375, 0.6144], ["O", 0.0855, 0.3589, 0.8759], ["O", 0.3351, 0.2244, 0.4909], ["O", 0.0859, 0.5189, 0.8025], ["O", 0.966, 0.3177, 0.8076], ["O", 0.4636, 0.5214, 0.4806], ["O", 0.8927, 0.5982, 0.6052], ["O", 0.3817, 0.3651, 0.6358], ["Al", 0.781, 0.5253, 0.4832], ["La", 0.5175, 0.3256, 0.9192], ["La", 0.5005, 0.7377, 0.4917], ["La", 0.9906, 0.2824, 0.5088], ["O", 0.4108, 0.8236, 0.9692], ["La", 0.0026, 0.5572, 0.549], ["O", 0.3098, 0.718, 0.4965], ["O", 0.9608, 0.9678, 0.4833], ["O", 0.0191, 0.7601, 0.8171], ["O", 0.5169, 0.9415, 0.8825], ["O", 0.2233, 0.4767, 0.9362], ["La", 0.7058, 0.4027, 0.83], ["O", 0.7628, 0.8284, 0.4697], ["O", 0.3261, 0.0408, 0.9387], ["O", 0.2984, 0.8694, 0.7586], ["Al", 0.2373, 0.0696, 0.6327], ["O", 0.7549, 0.2868, 0.6888], ["O", 0.3517, 0.2983, 0.8856], ["O", 0.3804, 0.7511, 0.6235], ["O", 0.8133, 0.2041, 0.4922], ["La", 0.1964, 0.4117, 0.608], ["La", 0.8038, 0.257, 0.9305], ["O", 0.507, 0.2801, 0.7098], ["O", 0.4951, 0.9435, 0.4803], ["La", 0.7077, 0.7854, 0.6865], ["La", 0.8029, 0.4336, 0.6228], ["La", 0.0539, 0.9916, 0.8428], ["O", 0.1294, 0.154, 0.9817], ["O", 0.6878, 0.0144, 0.6965], ["La", 0.6584, 0.611, 0.9088], ["O", 0.5161, 0.763, 0.5561], ["O", 0.3636, 0.1246, 0.6107], ["O", 0.0533, 0.1759, 0.5612], ["La", 0.3494, 0.074, 0.8654], ["O", 0.5667, 0.1765, 0.9678], ["O", 0.3492, 0.1606, 0.8052], ["O", 0.8565, 0.3916, 0.8812], ["Al", 0.1176, 0.6502, 0.8235], ["La", 0.5175, 0.2223, 0.7757], ["Al", 0.3036, 0.8191, 0.8071], ["O", 0.3862, 0.336, 0.9782], ["La", 0.0923, 0.9816, 0.5451], ["Al", 0.5063, 0.7989, 0.8627], ["O", 0.2542, 0.9031, 0.8462]]}, "definitions": "The barrier for holes is the channel's valence edge less the insulator's, and that for electrons is the insulator's conduction edge less the channel's. By our own rule, the glass's valence edge passes over one filled level for every 20 anions, which in oxides usually puts it 0.2 to 0.7 eV under the highest, and with nitrogen can put it further. Its conduction edge passes over up to as many empty levels that are spread over fewer than ten atoms.", "run_times": ["r²SCAN and HSE06 on the channel's crystal in our DFT code (8 atoms): 279 s on 16 vCPUs (AMD EPYC).", "melt, quench and vibrations of the glass with PET-MAD, 6 runs (100 atoms): 1,351 to 2,062 s each on 4 vCPUs (AMD EPYC).", "r²SCAN relaxation of the glass in our DFT code, 6 runs (100 atoms): 191 to 629 s each on 16 vCPUs (AMD EPYC, Intel Xeon).", "levels of the glass in our DFT code, once with HSE06 and twice with dielectric-dependent PBE0, 6 runs (100 atoms): 270 to 634 s each on 16 vCPUs (AMD EPYC, Intel Xeon).", "melt and quench of the insulator on the channel with PET-MAD, 10 runs (235 atoms): 1,203 to 5,766 s each on 16 vCPUs (AMD EPYC).", "r²SCAN relaxation of the stack in our DFT code, 10 runs (235 atoms): 320 to 634 s each on 16 vCPUs (AMD EPYC, Intel Xeon)."]}